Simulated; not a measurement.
{"formula": "CrPd3Cu2", "space_group": "Cmmm", "property": "magnetic ground state among collinear orders", "method": {"name": "r²SCAN", "program": "dft", "known_error": "On metals of V to Ni other than oxides and halides in our tests, it told rightly whether a magnet has a net moment or is an antiferromagnet in 82 of 96, made strong magnets' net moments 14% too large on average, and gave moments to 13 of 22 that have no magnetic order. Its competing phases and elements may have used any of our builds. Put on one zero, their energies agreed within 0.13 meV per atom in nine of ten, but about one magnetic run in fifty ended in another state."}, "notes": ["The moments are spins alone, and a site's is that within a sphere whose radius is about 0.4 of its atom's shortest bond.", "r²SCAN puts the magnetic metals Cr, Fe and Co too low in energy beside many of their compounds, so one that has been made can seem unstable, most of all where that element is among its competing phases.", "Plain r²SCAN's moments in the antiferromagnetic metals that we tested were about right where the measured ones are large, but 1 to 2 μB too high where those are about 2 μB or less. Plain r²SCAN also gives moments, small or large, to many metals that have no magnetic order."], "caution": "Some of these results are doubtful; see the notes after them.", "structure": {"cell": {"a": 3.952, "b": 11.87, "c": 7.002}, "sites": [["Cr", "4i", 0, 0.1633, 0], ["Pd", "4k", 0, 0, 0.2563], ["Pd", "8n", 0, 0.3345, 0.2535], ["Cu", "2b", 0.5, 0, 0], ["Cu", "2c", 0.5, 0, 0.5], ["Cu", "4j", 0, 0.1691, 0.5]], "relaxed_in": "r²SCAN", "starting_structure": "a calculated one from the Alexandria database"}, "values": {"magnetic_order": "antiferromagnetic", "kind_of_order_is_decided_in_this_method": true, "net_moment_μB_per_formula_unit": 0.0, "site_moments_μB": {"Cr": [3.21, -3.21]}, "list_of_orders": [{"order": "the ground state's order (spins opposed in all of the Cr–Cr pairs at 2.97 Å, none at 3.80 Å and all at 6.87 Å)", "energy_meV_per_magnetic_atom": -109}, {"order": "spins opposed in all of the Cr–Cr pairs at 2.97 Å, all at 3.80 Å and none at 6.87 Å", "energy_meV_per_magnetic_atom": -105}, {"order": "spins opposed in all of the Cr–Cr pairs at 2.97 Å, all at 3.80 Å and all at 6.87 Å", "energy_meV_per_magnetic_atom": -94}, {"order": "spins opposed in half of the Cr–Cr pairs at 2.97 Å, all at 3.80 Å and all at 6.87 Å", "energy_meV_per_magnetic_atom": -84}, {"order": "parallel spins", "energy_meV_per_magnetic_atom": 0}]}, "ground_state": {"method": "r²SCAN", "program": "dft", "energy_above_hull_meV_per_atom": 1}, "notes_on_the_results": {"notes": ["By their coarse meshes of k-points, the list's energies can be several meV off.", "Spins are opposed in all of the Cr–Cr pairs at 2.85 Å and in none at 3.88 Å.", "This is the lowest state found from 12 collinear starts. The list's distances and energies, per Cr, are from rougher runs with fewer k-points, on the structure relaxed from parallel spins. With the two compared states relaxed and with the full k-points, this state lies 127 meV per Cr below parallel spins. The list leaves out further states, from −70 up."]}}